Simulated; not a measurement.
{"formula": "Mn8Co2C", "space_group": "Pmmm", "property": "orbital make-up of the electronic states", "method": {"name": "r²SCAN, with Löwdin's projections of the states", "program": "our DFT code", "known_error": "In our tests on 61 crystals, our DFT code and VASP agreed within 0.05 eV on a centre and 1 point on a share nine times in ten, but another choice of orbitals often changes a share by 10 to 60% of itself, and typically moves a centre by 0.1 eV, or by 0.3 for an early metal's d and 0.7 for a metal's p."}, "notes": ["Our DFT code projects the states on free atoms' orbitals, made orthogonal by Löwdin's method, and our own script averages over energy, so counts and shares are approximate.", "A shell's centre is the mean energy of the middle 80% of its filled states, over all its element's atoms, and its marks are the means around their 10% and 90% points. Its count includes its share of the bonds, so a formally empty shell has one too.", "Energies are from the Fermi level, and states are counted down to −12 eV, or −17 for C 2p. A shell may have gaps between its marks, so its centre is a mean and needn't be a level. Weight in a distant band can pull a mark far out, and the centre too.", "Densities of states are of both spins, and are converged to about 5%, except beside narrow peaks and in dips. Those at the Fermi level are averaged over about 0.1 eV, so beside a steep edge they take in its tail.", "The rest of the states lies in shells that aren't named, such as most elements' outer s, or in no orbital, as between the atoms. Most metals' empty p shells aren't projected on, so their neighbours' counts and shares take in part of that weight.", "The remaining notes are on the crystal's structure and ground state.", "r²SCAN puts the magnetic metals Cr, Fe and Co too low in energy beside many of their compounds, so one that has been made can seem unstable, most of all where that element is among its competing phases.", "r²SCAN can give a metal moments that are too large, or that the real one lacks, and can choose the wrong order.", "r²SCAN's large moments on Mn made several metals' volumes over 5% too large in our tests."], "values": {"filled_shells": {"Mn 3d": {"electrons_per_atom": 5.6, "centre_eV": -3.21, "lower_mark_eV": -4.9, "upper_mark_eV": -1.1}, "Co 3d": {"electrons_per_atom": 7.8, "centre_eV": -2.36, "lower_mark_eV": -4.3, "upper_mark_eV": -1.2}, "C 2p": {"electrons_per_atom": 3.6, "centre_eV": -4.63, "lower_mark_eV": -6.5, "upper_mark_eV": -1.5}}, "states_at_the_fermi_level_per_eV_per_atom": 0.65, "mean_states_per_eV_per_atom_in_ranges_from_the_fermi_level": {"−1.5 to 0 eV": 0.7, "−0.3 to 0 eV": 0.54, "0 to 0.3 eV": 0.64, "0 to 1.5 eV": 0.97}, "shares_at_the_fermi_level_percent": {"Mn 3d": 69, "Co 3d": 9, "C 2p": 4, "the rest": 18}, "states_at_the_fermi_level_per_eV_per_atom_of_its_element": {"Mn 3d": 0.62, "Co 3d": 0.32, "C 2p": 0.28}}, "structure": {"cell": {"a": 3.072, "b": 4.082, "c": 10.707}, "sites": [["Mn", "1a", 0, 0, 0], ["Mn", "1f", 0.5, 0.5, 0], ["Mn", "2q", 0, 0, 0.3777], ["Mn", "2r", 0, 0.5, 0.1914], ["Mn", "2t", 0.5, 0.5, 0.3818], ["Co", "2s", 0.5, 0, 0.1897], ["C", "1d", 0.5, 0, 0.5]], "relaxed_in": "r²SCAN", "starting_structure": "a calculated one from the Alexandria database"}, "ground_state": {"method": "r²SCAN", "program": "our DFT code", "energy_above_hull_meV_per_atom": 158, "magnetic_order": "antiferromagnetic"}, "notes_on_the_results": {"notes": ["Within 1.5 eV of the Fermi level the density of states, per eV and atom and averaged over about 0.1 eV, is highest (1.58) at the lower end of that range. Within 1.5 eV of the Fermi level it is lowest (0.35) at −0.25 eV.", "The remaining notes are on the crystal's structure and ground state.", "The crystal's relaxation began in space group P4/mmm with 11 atoms in the primitive cell, and didn't keep that symmetry."]}, "run_times": {"this_property": ["Our DFT code, r²SCAN single point with density of states (22 atoms, 324 k-points, 1,008-point k-mesh for the density of states, spin-polarised): 5.7 min on 16 vCPUs (Intel Xeon)."]}}